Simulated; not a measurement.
{"formula": "RbNpTaO6", "space_group": "Imma", "property": "refractive index and optical absorption", "method": {"name": "r²SCAN by independent particles, moved to HSE06's gap, without excitons, local fields, phonons or spin–orbit coupling", "program": "dft", "known_error": "We have no test on magnets, and in our tests on 54 other crystals with direct gaps over 1.2 eV, it missed the refractive index measured below the gap by 3% on average."}, "notes": ["In a magnet one shift for all transitions is crude, and those within an ion's own shell, which colour many such crystals, are missing. With Np, spin–orbit coupling could lower the edge by anything from almost nothing to about 1.2 eV, and no value from this spectrum is corrected for that. If p, d or f levels of Np form a band edge, spin–orbit coupling mixes them, which can brighten a weak or forbidden transition, though not one that parity forbids. r²SCAN misplaces the f levels of Np, so the transitions from or to them are unreliable.", "Spin–orbit coupling, which is left out, splits a partly filled f shell, and may change the gap and this spectrum markedly.", "The onsets share the error of HSE06's gap. We have no test on such magnets, and in our tests on four magnetic dioxides of actinides HSE06 missed the measured gap by 0.3 eV on average.", "The remaining notes are on the crystal's structure and ground state.", "A partly filled 5f shell has several states in r²SCAN, and a calculation can end in one that is up to 0.1 eV per atom above the lowest, with another gap and another ranking of the magnetic orders.", "The ground state's moments on neptunium are the spins alone, without the orbital moments that spin–orbit coupling brings. The real moments on neptunium, and their order, may be quite different, or they may vanish.", "r²SCAN puts the filled 5f levels of neptunium too high and the empty ones too low, so the real gap may be much wider than r²SCAN's, as it was by 1.5 to 2 eV in our tests of three dioxides.", "With spin–orbit coupling a gap in r²SCAN is usually too narrow, so it needn't be nearer the real one than the gap without.", "r²SCAN can choose the wrong magnetic order, or give one to a crystal that really has none."], "caution": "The crystal's structure or ground state is in some doubt; see the notes after the results.", "values": {"refractive_index_at_long_wavelengths": 2.03, "electronic_permittivity": 4.13, "refractive_index_at_589_nm": 2.1, "refractive_index_at_589_nm_by_polarisation": {"along a": 2.12, "along b": 2.11, "along c": 2.09}, "birefringence_at_long_wavelengths": 0.021, "birefringence_at_589_nm": 0.024, "abbe_number": 19, "onset_of_direct_absorption_at_1_per_μm_eV": 3.94, "onset_above_band_gap_eV": 0.51, "onset_of_direct_absorption_at_10_per_μm_eV": 4.19, "direct_absorption_at_589_nm_per_μm": 0, "efficiency_of_an_ideal_solar_cell_0.5_μm_thick_by_direct_absorption_percent": 0.2}, "structure": {"cell": {"a": 7.413, "b": 7.768, "c": 10.662}, "sites": [["Rb", "4e", 0, 0.25, 0.6071], ["Np", "4a", 0, 0, 0], ["Ta", "4c", 0.25, 0.25, 0.25], ["O", "4e", 0, 0.25, 0.3069], ["O", "4e", 0, 0.25, 0.9255], ["O", "16j", 0.1958, 0.0669, 0.1248]], "relaxed_in": "r²SCAN", "starting_structure": "a calculated one from the Alexandria database"}, "ground_state": {"method": "r²SCAN", "program": "dft", "energy_above_hull_meV_per_atom": 24, "magnetic_order": "antiferromagnetic"}, "notes_on_the_results": {"notes": ["Every transition is moved up by 1.51 eV, which makes the least direct gap 3.43 eV, as in HSE06. That is also its band gap.", "The transition across r²SCAN's least direct gap is forbidden or nearly so: its Kane energy 2|p|²/m is under 0.01 eV. The first transition at that point whose mean Kane energy is 1 eV or more lies 1.21 eV higher.", "Direct absorption that is under 1 per μm, but can still matter in a thick piece, begins at the least direct gap of 3.43 eV.", "The polarisations' onsets lie close together: their spread, from where one reaches 1 per μm to where all do, is 0.06 eV.", "Up to 10 eV, the mean ε₂, smoothed by 0.1 eV, has peaks of 4.3 at 5.5 eV and 5.1 at 7.3 eV.", "The remaining notes are on the crystal's structure and ground state.", "The ground state's band edges weren't searched for again with spin–orbit coupling, so its gap with that may be too wide."]}, "run_times": {"this_property": ["HSE06 single point with band energies, 2 runs (36 atoms, 18 k-points, bands at 7 k-points, spin-polarised): 7.5 to 16 min each on 32 vCPUs (Intel Xeon).", "PBEsol+U single point, 2 runs (36 atoms, 4 k-points, spin-polarised): 34 to 39 s each on 4 vCPUs (Intel Xeon).", "PBEsol+U search for the lowest filling of the orbitals (36 atoms, 4 k-points, spin-polarised, light settings): 1.8 min on 4 vCPUs (Intel Xeon).", "r²SCAN single point with independent-particle optics, 2 runs (36 atoms, 64 k-points, spin-polarised): 70 s (1 k-point for the optics, 122 empty bands) and 51 min (191 empty bands, k·p interpolation between the k-points) on 16 vCPUs (Intel Xeon).", "Together these used 27 vCPU-hours."]}}